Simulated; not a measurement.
{"formula": "Sn6SiO8", "space_group": "P6_3mc", "property": "relaxed structure and formation energy", "method": {"name": "r²SCAN", "program": "dft", "known_error": "On oxides and halides in our tests, it missed measured formation enthalpies by 0.07 eV per atom and volumes by 1% on average. Its competing phases and elements may have used one too. Put on one zero, their energies agreed within 0.13 meV per atom in nine of ten, but about one magnetic run in fifty ended in another state."}, "notes": ["A learned potential took the relaxation's first steps, and DFT finished it. No distortion of lower symmetry was looked for, except any that an order of spins or orbitals brings, so the crystal may be unstable against one.", "The values with spin–orbit coupling rest on a further run, with no atom moved. All the others leave it out.", "The hull is built from a list of measured and predicted phases of these elements, in the same method. Most of those were relaxed by a learned potential and then loosely by DFT, which in a few left the potential's cell as it was.", "A label such as Sn1 counts that element's sites, in the structure's order.", "The formation energy is relative to grey Sn, diamond Si and O₂ molecules.", "Our list of phases has no other structure of this formula, so none was compared.", "The gap in r²SCAN is typically 20 to 30% too narrow, by our tests."], "structure": {"cell": {"a": 7.321, "c": 11.847}, "sites": [["Sn", "6c", 0.1723, 0.8277, 0], ["Sn", "6c", 0.4941, 0.5059, 0.2425], ["Si", "2b", "1/3", "2/3", 0.499], ["O", "2b", "1/3", "2/3", 0.3601], ["O", "2b", "1/3", "2/3", 0.9781], ["O", "6c", 0.1933, 0.8067, 0.1744], ["O", "6c", 0.4559, 0.5441, 0.546]], "relaxed_in": "r²SCAN", "before_relaxation": {"source": "a measured one from the Crystallography Open Database", "space_group": "P6_3mc", "cell": {"a": 7.374, "c": 11.96}, "sites": [["Sn", "6c", 0.1736, 0.8264, 0], ["Sn", "6c", 0.4927, 0.5073, 0.2401], ["Si", "2b", "1/3", "2/3", 0.4958], ["O", "2b", "1/3", "2/3", 0.3614], ["O", "2b", "1/3", "2/3", 0.9744], ["O", "6c", 0.1946, 0.8054, 0.1713], ["O", "6c", 0.4547, 0.5453, 0.5444]]}}, "values": {"formation_energy_eV_per_atom": -1.68, "energy_above_hull_meV_per_atom": 45, "cohesive_energy_eV_per_atom": 4.81, "band_gap_eV": 2.09, "gap_is_direct": true, "least_direct_gap_eV": 2.09, "density_g_per_cm3": 5.24, "volume_Å3_per_atom": 18.33, "magnetic_order": "none", "formation_energy_with_spin_orbit_eV_per_atom": -1.671, "band_gap_with_spin_orbit_eV": 2.07, "least_direct_gap_with_spin_orbit_eV": 2.07, "dimensions_of_bonding": 3, "is_polar": true, "nearest_neighbours_Å": {"Si–O": 1.65, "Sn–O": 2.06}, "neighbours": {"Sn1 and Sn2": "4 O (2 at 2.06 to 2.08 and 2 at 2.41 to 2.48 Å, the nearest two 90 to 95° apart) [SnO₄, all to one side, with angles of 75 to 140°]", "Si": "4 O at 1.65 Å [SiO₄ tetrahedron]", "O1 and O4": "1 Si at 1.65 Å and 3 Sn at 2.41 to 2.48 Å", "O2 and O3": "3 Sn at 2.06 to 2.08 Å"}, "shortest_distances_of_other_pairs_Å": {"Sn–Sn": 3.52, "Sn–Si": 3.62}, "lowest_mixture_of_other_formulas": [{"formula": "SnO2", "space_group": "P4_2/mnm", "share_of_atoms": 0.6, "formation_energy_eV_per_atom": -1.869, "structure_is_from": "the Materials Project"}, {"formula": "SiO2", "space_group": "P3_221", "share_of_atoms": 0.2, "formation_energy_eV_per_atom": -3.021, "structure_is_from": "the Materials Project"}, {"formula": "Sn", "share_of_atoms": 0.2}], "energy_above_that_mixture_meV_per_atom": 45}, "measured": ["Measured at an unlisted temperature: a = 7.374 Å and c = 11.960 Å (Locock et al., The Canadian Mineralogist, 2006; COD 9010609). The relaxed volume is 2.4% smaller. In the measured cell, the relaxed fractional coordinates put every atom within 0.04 Å of its measured place.", "Measured: volume 18.77 Å³/atom (diffraction)."], "notes_on_the_results": {"notes": ["Through its 4 O, each Sn shares edges with 4 Sn, and corners with 2 Si. Through its 4 O, Si shares corners with 12 Sn.", "The relaxed crystal is itself among the listed phases, one from the Materials Project, and the Materials Project or the COD lists a sample in its space group.", "No moments survive from a start with parallel spins.", "The band gap is direct, at M."]}, "run_times": {"relaxation_and_ground_state": ["r²SCAN single point, 3 runs (30 atoms): from 23 s (18 k-points) to 52 s (100 k-points) on 4 vCPUs (AMD EPYC), summing to 1.8 min.", "r²SCAN relaxation (30 atoms, 18 k-points, 6 steps): 12 s on 16 vCPUs (AMD EPYC).", "r²SCAN single point with band energies (30 atoms, 32 k-points, bands at 22 k-points): 21 s on 16 vCPUs (AMD EPYC).", "r²SCAN single point with band energies (30 atoms, 32 k-points, bands at 9 k-points): 43 s on 4 vCPUs (AMD EPYC).", "r²SCAN+SOC single point with band energies (30 atoms, 18 k-points, bands at 6 k-points): 28 s on 16 vCPUs (AMD EPYC).", "Together these used 26 vCPU-minutes."]}}